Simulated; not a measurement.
{"formula": "YNi2RuGa4", "space_group": "R-3m", "property": "optical response and colour of a metal", "method": {"name": "r²SCAN", "program": "dft", "known_error": "In our tests on 21 metals, its reflectance near 633 nm missed the measured one by 4 percentage points in the median, but by 19 to 28 in copper, TiN and AuAl₂, and in an earlier test by 38 in VN."}, "notes": ["The spectrum is that of independent particles, without local fields or spin–orbit coupling. The free electrons' damping isn't calculated, but taken as 0.1 eV. The transitions between bands are smeared by 0.1 eV, and their lifetimes, which would smooth peaks and dips, are left out.", "A reflectance is a flat surface's at normal incidence, and the colour is that of its mirror reflection in daylight. They and ε are means over polarisations. The film is free-standing and has that mean ε, and the sunlight is AM1.5G. The sphere is far smaller than the wavelength, and a value for a range is a mean over photon energy.", "The lowest plasmon is taken as the first energy at which ε₁ rises through zero with an ε₂ under 2, or under 5 if that zero is sharp. The strongest peak of energy loss can lie far higher. Over 8 eV ε₁ often grazes zero, so the plasmon can be many eV wide, and another zero could have counted. Its energy hasn't been tested against measurement."], "structure": {"cell": {"a": 4.056, "c": 26.279}, "sites": [["Y", "3a", 0, 0, 0], ["Ni", "6c", 0, 0, 0.2321], ["Ru", "3b", 0, 0, 0.5], ["Ga", "6c", 0, 0, 0.13], ["Ga", "6c", 0, 0, 0.4028]], "relaxed_in": "r²SCAN", "starting_structure": "a calculated one from the Alexandria database"}, "values": {"unscreened_plasma_energy_of_free_electrons_eV": 4.04, "least_unscreened_plasma_energy_over_polarisations_eV": 2.43, "polarisation_of_plasmon_and_onset": "across c", "lowest_plasmon_eV": 16.15, "interband_onset_eV": null, "reflectance_percent": {"450 nm": 46, "550 nm": 48, "633 nm": 53, "650 nm": 54}, "permittivity_at_633_nm": {"ε1": -1.6, "ε2": 17}, "interband_ε2": {"0.5 eV": 22, "0.75 eV": 26, "1 eV": 34, "1.25 eV": 26, "1.5 eV": 24, "2 eV": 16, "3 eV": 12, "5 eV": 8.8}, "plasmonic_quality_−ε1/ε2_at_633_nm": 0.09, "colour_CIELAB": {"L*": 75, "a*": 2, "b*": 4, "C*": 4}, "sunlight_absorbed_by_an_opaque_piece_percent": 46, "daylight_through_a_10_nm_film_percent": 29, "width_of_hyperbolic_range_eV": 0.0, "absorption_of_a_small_sphere_in_water_um2_per_um3": {"400 to 700 nm": 17, "700 to 1350 nm": 5.3}, "mean_interband_ε2_from_800_to_2500_nm": 27}, "ground_state": {"method": "r²SCAN", "program": "dft", "energy_above_hull_meV_per_atom": 77, "magnetic_order": "none"}, "notes_on_the_results": {"notes": ["The free electrons' plasma energy is 4.04 eV (4.6 across c and 2.4 along c). The plasmon is given for light polarised across c, where the crystal conducts best. That polarisation's ε₁ first rises through zero at 0.73 eV, but with an ε₂ of 33 that is too damped to count as a plasmon. The lowest zero that is sharp, or has little loss, is the plasmon at 16.15 eV.", "Up to 8 eV, the mean ε₂ of the transitions between bands has local peaks of 40 at 0.9 eV and 9.6 at 6.1 eV. For light polarised across c, the ε₂ of the transitions between bands is already over 1 at 0.3 eV, the lowest energy that is looked at, so no onset is given. A clear window, in which it stays under 1 just above the plasmon, is looked for only where the plasmon lies under 5 eV.", "At 633 nm, by axis, ε is −3.0 + 18i across c and 1.2 + 15i along c. Depending on the polarisation, it reflects 55% across c and 48% along c, a contrast of 7 points.", "The absorption of a small sphere of it in water has no strong, clear peak between 0.5 and 5 eV, but rises to 51 μm² per μm³ by 5 eV. The sphere's plasmon needs ε₁ near −3.5 and a small ε₂.", "From 1.51 eV to 3.02 eV, ε₁ is negative for one polarisation and positive for another, and that is the widest of several such stretches. But to count as hyperbolic it has to be larger in size than ε₂ in both, and no such range is 0.05 eV wide. Within that stretch it comes nearest at 2.60 eV, where ε is −2.7 + 13i across c and 5.9 + 11i along c."]}, "run_times": {"this_property": ["r²SCAN single point with independent-particle optics (8 atoms, 578 k-points, 289-point k-mesh for the optics, 118 bands, k·p interpolation between the k-points): 3.0 min on 4 vCPUs (Intel Xeon)."]}}